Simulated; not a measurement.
{"formula": "RbMnH3", "space_group": "P6_3/mmc", "property": "magnetocrystalline anisotropy and orbital moments", "method": {"name": "r²SCAN with spin–orbit coupling, in the projected form, by second variation, without the spins' canting", "program": "dft", "known_error": "On insulators with first-row d³ or high-spin d⁵ ions in our tests, it missed the measured anisotropy by up to 0.35 meV per magnetic atom. On eight of those in the DFT code, second variation missed by up to 0.13 meV, which was half of that crystal's measured value, and gave the wrong sign for one with a tiny anisotropy. r²SCAN has no unique form for spins that can tilt. On 60 random magnets with small cells, in the DFT code but with older PAW data and coarser k-meshes, the spin–orbit part in its multicollinear form, which we trust less, differed from the projected form's by a median of 21%, and had the other sign for 6."}, "notes": ["These values belong to the calculated collinear order, which may well not be the real one, and another order would have others.", "The anisotropy is for 0 K, and includes the dipolar energy. We haven't tested the orbital moments against measurements.", "The remaining notes are on the crystal's structure and ground state.", "r²SCAN can choose the wrong magnetic order, or give one to a crystal that really has none."], "caution": "The crystal's structure or ground state is in some doubt; see the notes after the results.", "values": {"anisotropy_constant_MJ_per_m3": -0.08, "anisotropy_energy_meV_per_magnetic_atom": -0.041, "easy_plane_at_right_angles_to": "c", "direction_is_clear_of_the_known_error": false, "orbital_moments_μB": {"spins along c": {"Mn": 0.009}, "spins along b": {"Mn": 0.004}}}, "structure": {"cell": {"a": 6.076, "c": 5.124}, "sites": [["Rb", "2c", "1/3", "2/3", 0.25], ["Mn", "2a", 0, 0, 0], ["H", "6h", 0.8648, 0.7296, 0.25]], "relaxed_in": "r²SCAN", "starting_structure": "a calculated one, made by putting other elements into a structure from the Materials Project or the Crystallography Open Database and relaxing it with the learned potential PET-OMat"}, "ground_state": {"method": "r²SCAN", "program": "dft", "energy_above_hull_meV_per_atom": 21, "magnetic_order": "antiferromagnetic"}, "notes_on_the_results": {"notes": ["In the calculated order, spins are opposed in all of the Mn–Mn pairs at 2.56 Å. The real crystal's pattern can be another.", "Spin–orbit coupling is added to the collinear state by second variation. In r²SCAN the spin moments within atomic spheres are Mn ±3.54 μB. Without spin–orbit coupling, and on a rough k-mesh, the gap is about 1.2 eV.", "The spins come out lying in the plane at right angles to c. Along c they cost 0.041 meV per magnetic atom more, so K = −0.080 MJ/m³. K is less than semilocal functionals usually miss by in an insulator, so which direction is easier isn't settled. The order has less symmetry than the crystal, and this is for the domain whose spins are reversed by the shortest step along [110] and kept by that along b.", "In meV per magnetic atom, the energy along b less that along c is made of +0.101 from spin–orbit coupling in second variation and −0.141 from the dipolar fields between the atoms (without a sample's shape). Half the change in each element's spin–orbit energy is Rb −0.005, Mn +0.105, H +0.000. That splits what two elements cause together equally between them, and would add up to the first part if second order were exact.", "Orbital moments are means over a site's atoms, projected on orthogonalised (Löwdin) atomic orbitals, in second variation, and positive where parallel to the atom's spin.", "The dipolar part is summed over the spin density of the run without spin–orbit coupling. It leaves out each atom's field on itself, taking an atom to be all the points that lie nearest to it. With touching spheres as the atoms, it would be −0.163 meV per magnetic atom, in place of −0.141.", "In its projected form, r²SCAN sees the spin density only along the direction that is being tested, so a tilt of the spins away from that direction has no exchange field. Symmetry lets the spins cant when they lie along some of these directions. The projected form leaves out the energy of that canting, which can exceed the whole anisotropy, and reverse its sign. Second variation in the multicollinear form, which includes canting but can also give an ion a false anisotropy, above all one of spin ½, would make the whole energy along b less that along c +0.140 meV per magnetic atom, in place of −0.041, and c the easiest direction.", "The finest k-mesh has 256 points, with a smearing of 0.05 eV. The directions are compared by their free energies at that smearing. The PAW data and the cutoff, of 561 eV, are the defaults of the DFT code.", "The remaining notes are on the crystal's structure and ground state.", "Against the structure on which the magnetic orders were first compared, the lowest one's relaxation strains the crystal by up to 3.1% and shifts atoms by up to 0.07 Å.", "Without a U, the gap in r²SCAN of a compound with moments on an open d shell can be several times too narrow."]}, "run_times": {"this_property": ["r²SCAN single point (20 atoms, 32 k-points, spin-polarised): 13 s on 4 vCPUs (Intel Xeon).", "NumPy and SciPy, dipolar sum over the spin density: 12 s on 4 vCPUs (Intel Xeon).", "r²SCAN single point with force-theorem magnetic anisotropy, continued from the converged state, 3 runs (20 atoms, 32 k-points, spin-polarised): from 60 s to 3.0 min (256-point k-mesh for the non-self-consistent bands) on 4 vCPUs (Intel Xeon), summing to 6.3 min.", "Together these used 27 vCPU-minutes."]}}